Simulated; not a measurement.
{"formula": "RbPbInCl6", "space_group": "P-31c", "property": "Bader charges", "method": {"name": "r²SCAN+rVV10, with Bader's analysis of the density", "program": "our DFT code", "known_error": "In our tests on over 100 crystals, our DFT code's and VASP's mean charges of an element differed by 0.01 e in the median, and by about 0.3 e at most, in perchlorates, where our DFT code's match a calculation with all the electrons."}, "notes": ["A Bader charge is not an oxidation state: in a salt it's usually smaller, and in an alloy it also counts how the atoms share the space.", "Our own script averages the atoms' charges, and gives any maximum of the density on a bond between two like atoms of a non-metal or metalloid to those atoms.", "The values leave out spin–orbit coupling.", "The remaining notes are on the crystal's structure and ground state.", "Without spin–orbit coupling, the gap in r²SCAN+rVV10 of a halide of Tl or Pb is typically about 10% too narrow."], "structure": {"cell": {"a": 7.176, "c": 13.138}, "sites": [["Rb", "2b", 0, 0, 0], ["Pb", "2c", "1/3", "2/3", 0.25], ["In", "2d", "2/3", "1/3", 0.25], ["Cl", "12i", 0.0377, 0.3907, 0.6372]], "relaxed_in": "r²SCAN+rVV10", "starting_structure": "a calculated one from the Alexandria database"}, "values": {"mean_charges_e": {"Rb": 0.88, "Pb": 1.35, "In": 1.76, "Cl": -0.66}, "mean_basin_volumes_Å3": {"Rb": 28.9, "Pb": 24.9, "In": 13.6, "Cl": 35.3}}, "ground_state": {"method": "r²SCAN+rVV10", "program": "our DFT code", "energy_above_hull_meV_per_atom": 47, "magnetic_order": "none"}, "notes_on_the_results": {"notes": ["The basins leave out 5% of the cell, where the density is under 0.001 electrons per bohr³."]}, "run_times": {"this_property": ["Our DFT code, r²SCAN+rVV10 single point with Bader charges (18 atoms, 75 k-points): 11 s on 16 vCPUs (Intel Xeon)."]}}